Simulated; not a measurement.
{"material": "amorphous Zn₄₆In₃₁Al₂₃ oxide", "family": "amorphous oxide semiconductors", "design": {"base": "Zn", "second": "Al", "second_percent": 23, "third": "In", "third_percent": 31, "fourth": null, "fourth_percent": 0}, "nominal_atomic_percent": {"Al": 10.13, "In": 13.66, "O": 55.95, "Zn": 20.26}, "method": "One cell of this glass, which learned potentials quenched from the melt and DFT then relaxed. One cell's values scatter about the glass's. Springs kept the hot anions from pairing. So fast a quench leaves more disorder than a real glass has, and the composition may really crystallise or unmix. VASP then calculated the cells in r²SCAN+rVV10 at one k-point, without spin. A cell counts as relaxed if no force is over 0.15 eV/Å. A learned potential proposes how the ions follow a strain or a field, and directions in which it slides are pinned. That can leave one cell's modulus a fifth too high. The moduli are Voigt's averages, an upper bound. Neighbours are counted within 1.32 times the cation's usual distance to its three nearest anions, and their means are over the cations. The mean bond length averages each kind of bond's median. The formation energy is from the elements' crystals and molecules, whose runs had their own cutoff and k-meshes, with no correction. The electrons' responses are plain r²SCAN's. The spectrum is of independent electrons on a finer mesh, with the empty bands raised by HSE06's shift. Tauc's line is fitted where α is 30,000 to 200,000 per cm, and no gap is given where it ends well below the cells' lowest transitions. The index is at 633 nm, from ε∞ in a finite field, with that spectrum's dispersion.", "check_against_measurements": {"summary": "Against measurements on dense films and bulk glasses of oxides and oxynitrides, this method's mean error, and its root-mean-square error in a change, were: density 1% low and 5% (45 cases); Young's modulus 18% low and 21% (29 cases); index 1% high and 3% (34 cases); dielectric constant κ 3% low and 37% (76 cases); Tauc gap 13% low and 23% (31 cases, and 1 with no value). Over amorphous materials of all sorts, they were 1% high and 2% for 50 bond lengths, and 1% high and 13% for 53 coordination numbers. No formation energy or thermal conductivity was compared.", "properties": {"density": {"bar": "met", "least_change_taken_as_resolved": "12%"}, "Young's modulus": {"bar": "missed, with an error in a change of 21% (23% among films), against a bar of 11% and 64% for predicting no change", "least_change_taken_as_resolved": "26%"}, "refractive index": {"bar": "missed, with an error in a change of 4.1% among films, against a bar of 3.5% and 19% for predicting no change", "least_change_taken_as_resolved": "7%"}, "dielectric constant κ": {"bar": "missed, with an error in a change of 37% (45% among films), against a bar of 15% and 90% for predicting no change", "least_change_taken_as_resolved": "57%"}, "mean bond length": {"bar": "missed, with an error in a change of 2.7% among films, against a bar of 2% and 22% for predicting no change", "least_change_taken_as_resolved": "4%"}, "mean coordination number": {"bar": "missed, with an error in a change of 13% (15% among films), against a bar of 10% and 69% for predicting no change", "least_change_taken_as_resolved": "17%"}}}, "atoms_in_the_cell": {"Al": 10, "In": 14, "O": 57, "Zn": 21}, "density_g_per_cm3": 5.484, "youngs_modulus_gpa": 103.451, "mean_coordination": 4.644, "mean_bond_length_angstrom": 2.008, "formation_energy_ev_per_atom": -2.01, "bulk_modulus_gpa": 110.709, "shear_modulus_gpa": 38.479, "failures": [], "structure_from_the_learned_potential": {"cubic_cell_side_angstrom": 10.824, "positions_angstrom": {"Al": [[9.428, 7.101, 1.135], [6.18, 7.804, 8.288], [0.58, 5.577, 2.274], [2.079, 10.737, 0.909], [5.772, 0.071, 7.583], [0.721, 0.782, 9.169], [9.059, 7.196, 8.817], [7.68, 6.383, 5.855], [0.024, 9.163, 2.32], [9.553, 0.416, 4.603]], "In": [[1.366, 3.676, 8.493], [7.672, 8.957, 3.263], [6.192, 7.398, 0.437], [0.424, 2.013, 2.08], [0.649, 9.154, 7.052], [4.396, 5.295, 9.515], [4.158, 9.482, 4.93], [1.319, 7.054, 10.079], [2.769, 0.971, 6.95], [6.055, 3.599, 0.743], [2.322, 4.188, 4.876], [9.184, 0.002, 0.427], [3.901, 1.636, 10.006], [5.48, 10.659, 1.576]], "O": [[1.124, 3.899, 1.854], [7.443, 7.494, 9.528], [4.332, 0.001, 8.587], [3.604, 5.169, 6.275], [1.704, 1.278, 10.516], [2.357, 1.043, 2.434], [9.71, 10.712, 6.285], [4.754, 7.585, 9.309], [5.983, 1.667, 10.653], [6.529, 5.81, 4.523], [4.934, 8.547, 1.538], [9.666, 5.309, 1.646], [5.514, 1.619, 2.726], [8.979, 3.175, 6.97], [9.256, 2.026, 1.345], [1.964, 6.327, 1.212], [10.048, 6.76, 10.227], [3.302, 2.629, 8.128], [10.456, 3.924, 9.551], [7.01, 1.316, 7.66], [10.814, 1.493, 4.088], [7.548, 10.537, 1.707], [9.669, 9.759, 3.604], [2.366, 5.396, 9.174], [3.821, 4.14, 3.221], [7.982, 1.253, 4.469], [0.705, 7.61, 5.704], [4.873, 0.277, 6.048], [9.679, 8.588, 8.011], [6.606, 9.37, 7.596], [7.108, 3.804, 2.538], [1.95, 7.815, 8.196], [1.696, 10.399, 8.348], [1.274, 5.65, 3.893], [2.074, 8.969, 0.033], [0.715, 1.828, 7.725], [2.234, 10.196, 5.617], [5.86, 9.903, 3.784], [5.73, 2.952, 5.415], [1.792, 9.018, 2.841], [10.561, 7.33, 2.63], [7.766, 3.868, 10.22], [3.797, 10.819, 0.49], [7.767, 7.219, 1.94], [5.33, 5.582, 0.564], [0.326, 10.754, 1.438], [8.782, 5.996, 7.483], [9.82, 0.561, 9.394], [1.013, 4.642, 6.618], [8.195, 8.045, 5.207], [3.93, 3.525, 0.13], [2.766, 2.155, 5.062], [9.037, 5.556, 4.829], [6.265, 6.778, 6.902], [5.69, 4.12, 8.437], [9.673, 8.851, 0.934], [3.712, 7.569, 4.744]], "Zn": [[8.083, 5.418, 3.056], [9.527, 1.394, 7.582], [6.78, 2.573, 9.084], [10.026, 4.624, 6.152], [3.246, 9.205, 9.205], [2.074, 6.305, 7.027], [1.688, 0.579, 4.236], [5.666, 4.176, 3.884], [3.713, 2.197, 3.13], [5.941, 1.028, 4.564], [8.796, 4.351, 8.614], [9.48, 3.792, 0.384], [7.734, 1.899, 2.601], [4.934, 6.364, 5.528], [3.054, 8.081, 1.563], [4.653, 3.596, 6.922], [1.888, 7.516, 4.146], [7.448, 2.554, 6.085], [10.017, 7.272, 4.609], [8.385, 9.322, 6.768], [2.97, 4.541, 1.45]]}}, "structure_relaxed_by_dft": {"cubic_cell_side_angstrom": 10.802, "positions_angstrom": {"Al": [[9.405, 7.082, 1.126], [6.164, 7.79, 8.273], [0.578, 5.566, 2.276], [2.074, 10.713, 0.894], [5.764, 0.071, 7.564], [0.712, 0.783, 9.146], [9.044, 7.192, 8.803], [7.663, 6.366, 5.841], [0.022, 9.145, 2.312], [9.533, 0.421, 4.588]], "In": [[1.368, 3.659, 8.488], [7.649, 8.933, 3.256], [6.173, 7.39, 0.445], [0.425, 2.004, 2.059], [0.654, 9.143, 7.039], [4.387, 5.286, 9.481], [4.145, 9.473, 4.913], [1.317, 7.047, 10.062], [2.759, 0.973, 6.931], [6.038, 3.596, 0.739], [2.312, 4.173, 4.87], [9.158, 10.799, 0.416], [3.901, 1.634, 9.979], [5.468, 10.646, 1.563]], "O": [[1.125, 3.887, 1.864], [7.426, 7.484, 9.512], [4.334, 0.001, 8.574], [3.595, 5.152, 6.27], [1.691, 1.297, 10.493], [2.359, 1.024, 2.424], [9.704, 10.688, 6.265], [4.737, 7.579, 9.296], [5.984, 1.649, 10.638], [6.512, 5.806, 4.507], [4.923, 8.531, 1.558], [9.65, 5.295, 1.647], [5.504, 1.622, 2.713], [8.956, 3.184, 6.956], [9.234, 2.015, 1.333], [1.958, 6.318, 1.215], [10.025, 6.728, 10.205], [3.3, 2.628, 8.113], [10.427, 3.888, 9.523], [7.013, 1.308, 7.628], [10.791, 1.5, 4.069], [7.526, 10.493, 1.692], [9.642, 9.75, 3.583], [2.353, 5.381, 9.175], [3.802, 4.141, 3.215], [7.963, 1.255, 4.465], [0.696, 7.584, 5.711], [4.849, 0.281, 6.044], [9.668, 8.583, 8.004], [6.593, 9.349, 7.575], [7.09, 3.798, 2.528], [1.954, 7.807, 8.184], [1.701, 10.382, 8.341], [1.253, 5.63, 3.903], [2.063, 8.955, 0.046], [0.719, 1.822, 7.696], [2.221, 10.163, 5.612], [5.844, 9.889, 3.784], [5.717, 2.947, 5.394], [1.786, 9.002, 2.856], [10.54, 7.317, 2.622], [7.742, 3.873, 10.207], [3.791, 10.79, 0.471], [7.749, 7.2, 1.933], [5.308, 5.577, 0.561], [0.326, 10.729, 1.426], [8.765, 5.998, 7.466], [9.789, 0.563, 9.364], [1.025, 4.622, 6.614], [8.179, 8.024, 5.19], [3.924, 3.512, 0.123], [2.759, 2.141, 5.047], [9.009, 5.528, 4.82], [6.251, 6.751, 6.897], [5.694, 4.104, 8.425], [9.658, 8.827, 0.913], [3.708, 7.558, 4.738]], "Zn": [[8.066, 5.402, 3.046], [9.497, 1.401, 7.559], [6.79, 2.55, 9.066], [10.02, 4.625, 6.148], [3.252, 9.189, 9.195], [2.074, 6.29, 7.026], [1.676, 0.553, 4.216], [5.646, 4.177, 3.867], [3.702, 2.192, 3.123], [5.925, 1.026, 4.559], [8.762, 4.356, 8.599], [9.464, 3.785, 0.383], [7.721, 1.9, 2.593], [4.92, 6.343, 5.52], [3.05, 8.06, 1.576], [4.654, 3.577, 6.909], [1.878, 7.496, 4.155], [7.44, 2.573, 6.054], [10.002, 7.239, 4.598], [8.374, 9.306, 6.746], [2.967, 4.537, 1.436]]}}, "run_times": ["melt and quench on the learned potential PET-MAD-S 1.6 (with VASP's single points, to correct its pressure), 6 runs (100 to 102 atoms): 2,051 to 5,677 s each on 16 vCPUs (AMD EPYC, Intel Xeon).", "r²SCAN+rVV10 relaxation in VASP, 6 runs (100 to 102 atoms): 732 to 1,250 s each on 16 vCPUs (AMD EPYC, Intel Xeon).", "r²SCAN response to a field in VASP, 4 runs (100 to 102 atoms): 1,664 to 3,801 s each on 16 vCPUs (AMD EPYC, Intel Xeon).", "r²SCAN+rVV10 force constants in VASP, 4 runs (100 to 102 atoms): 1,470 to 2,036 s each on 16 vCPUs (AMD EPYC, Intel Xeon).", "r²SCAN+rVV10 elastic constants in VASP, 6 runs (100 to 102 atoms): 2,239 to 2,896 s each on 16 vCPUs (AMD EPYC, Intel Xeon).", "HSE06 levels in VASP, 4 runs (100 to 102 atoms): 259 to 382 s each on 16 vCPUs (AMD EPYC, Intel Xeon).", "r²SCAN optical spectrum in VASP, 4 runs (100 to 102 atoms): 988 to 3,196 s each on 16 vCPUs (AMD EPYC, Intel Xeon).", "r²SCAN response to a field in VASP (again, by damped steps, as the Born charges had missed their sum rule) (102 atoms): 4,552 s on 16 vCPUs (AMD EPYC)."]}